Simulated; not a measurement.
{"formula": "C", "space_group": "Fd-3m", "property": "a dopant's or impurity's charge states, levels and formation energy", "of": {"defect": "Ti on C's site"}, "series": ["Guests on C's site in C (Fd-3m)", "Ti on C's site in different crystals"], "results": {"r²SCAN": {"method": {"name": "r²SCAN supercell at one k-point, searched from several starting structures in PBEsol, corrected for its size, and set against HSE06's band edges, with the energies of the states that are stable or nearly so from a larger supercell of 280 atoms", "program": "VASP 6.6.1 for the supercells and the alignment of the band edges, and our DFT code for the host's permittivities, gap in HSE06 and competing phases, with our own scripts for the search, the relaxations and the size correction", "known_error": "As it's run here, against 45 measured levels of 3d metals on a site (19 in Si or Ge), this method was 0.21 eV off on average, or 17% of the gap (101% at worst), and mostly too high, where guessing mid-gap is 24% off. Any that it didn't find in the gap (8) count as at its edge. That missed our pass mark, since it often mistook the change from one guest to another. As it's run here, 30 levels of 3d metals were 0.19 eV from measured ones on average, or 22% of their mean depth, and mostly too high. Any that it didn't find in the gap (1) count as at its edge. The tests of the method as it's run here weren't blind: the calculation, and our rules for which values count, were refined after results on those cases had been seen, though nothing was fitted to them. With earlier builds and no larger supercell, a blind test passed our mark on 28 levels of Ti to Cu, nearly all in tetrahedral semiconductors, whose depths were 0.18 eV from measured ones on average (21% of the mean depth), though both in gaps of over 3.5 eV were 0.8 eV too high. Formation energies were checked only for 8 interstitial 3d metals in Si, and were 0.43 eV (16%) from measured ones on average, and mostly too low.", "formation_energies": "They are VASP's, all lowered by 0.21 eV, which is our DFT code's difference from it on single points at a charge of 0, each with its own elements. That is because VASP's PAW files here are lighter."}, "values": {"host_band_gap_in_HSE06_eV": 5.3, "stable_charges": [1, 0, -1], "transition_levels": [{"charges": "+1/0", "above_valence_band_eV": 0.3, "below_conduction_band_eV": 5.0}, {"charges": "0/-1", "above_valence_band_eV": 4.24, "below_conduction_band_eV": 1.05}], "formation_energy_with_fermi_level_at_valence_band_top_eV": {"+1": 10.81, "0": 11.12, "-1": 15.36, "-2": 21.33}, "formation_energy_with_fermi_level_in_mid_gap_eV": 11.12, "growth_for_these_energies": {"favours_the_defect": "most", "chemical_potentials_from_elements_at_0_K_eV": {"Ti": -2.09, "C": 0.12}, "in_equilibrium_with": ["solid TiC from the Materials Project"]}, "unpaired_electrons": {"+1": 1, "0": 0, "-1": 1}}, "bader_charges": {"method": "Bader's partition of r²SCAN's density in our DFT code, on VASP's structures and spins, in units of e. They are usually much smaller than formal charges.", "by_the_cell's_charge": {"+1": {"guest": 1.58, "atom_that_it_replaces": 0.0, "nearest_neighbours": [{"element": "C", "count": 5, "mean_charge": -0.28, "in_the_perfect_crystal": 0.0}]}, "0": {"guest": 1.55, "atom_that_it_replaces": 0.0, "nearest_neighbours": [{"element": "C", "count": 4, "mean_charge": -0.32, "in_the_perfect_crystal": 0.0}]}, "−1": {"guest": 1.39, "atom_that_it_replaces": 0.0, "nearest_neighbours": [{"element": "C", "count": 4, "mean_charge": -0.33, "in_the_perfect_crystal": 0.0}]}}}, "second_code": {"method": "Our DFT code repeated the stable states in r²SCAN as single points on VASP's structures and spins, with its own PAW files and its own energies of the elements. It then searched each for a lower electronic state, with the spin free and the atoms held. The structures, the band edges, any change in a larger supercell and any hydrogen-like estimate are taken from the first calculation, so those aren't checked.", "levels_above_valence_band": {"(+1/0)": {"VASP_eV": 0.3, "dft_eV": 0.3, "difference_as_percent_of_the_gap": -0.1}, "(0/−1)": {"VASP_eV": 4.24, "dft_eV": 4.26, "difference_as_percent_of_the_gap": 0.3}}, "formation_energy_from_the_elements_in_mid_gap": {"VASP_eV": 9.12, "dft_eV": 8.91, "difference_as_percent": -2.3}, "search_by_charge": {"+1": "It found no state more than 0.05 eV lower.", "0": "It found no state more than 0.05 eV lower.", "−1": "It found no state more than 0.05 eV lower."}}, "g0w0": {"method": "Our DFT code ran G₀W₀ from r²SCAN, without spin–orbit coupling, on the host's own cell, with a k-mesh of 6×6×6, and on the defect's closed shells, with the supercell's 128 sites and one k-point. A closed shell's quasiparticle gives the level with the atoms held, and our own code corrects that for the cell's size, taking its charge as a point. VASP's energy of the relaxation that follows is added where an electron leaves, and subtracted where one arrives. A level that takes several electrons at once is the mean of its steps. These levels weren't converged in the cell's size or checked against measurements, and a d or f level can depend strongly on the functional from which G₀W₀ starts.", "host's_gap_eV": 5.78, "levels": {"(+1/0)": {"r²SCAN's_level_as_percent_of_HSE06's_gap": 6, "G₀W₀'s_level_above_its_valence_band_eV": 0.31, "as_percent_of_its_gap": 5, "steps": [{"from_charge": 0, "to_charge": 1, "G₀W₀'s_level_with_the_atoms_held_eV": 0.41, "r²SCAN's_relaxation_energy_eV": 0.16, "change_in_a_larger_supercell_eV": -0.26}]}, "(0/−1)": {"r²SCAN's_level_as_percent_of_HSE06's_gap": 80, "G₀W₀'s_level_above_its_valence_band_eV": 4.55, "as_percent_of_its_gap": 79, "steps": [{"from_charge": 0, "to_charge": -1, "G₀W₀'s_level_with_the_atoms_held_eV": 5.45, "r²SCAN's_relaxation_energy_eV": 0.6, "change_in_a_larger_supercell_eV": -0.29}]}}}}, "HSE06": {"method": {"name": "HSE06 supercell at one k-point, with the atoms relaxed from where r²SCAN left them after a search in PBEsol, and corrected for its size, with r²SCAN's changes of energy in a larger supercell of 280 atoms", "program": "Our DFT code, after the semilocal runs in VASP 6.6.1, with our own scripts for the search, the relaxations and the size correction", "known_error": "As it's run here, against 45 measured levels of 3d metals on a site (19 in Si or Ge), this method was 0.18 eV off on average, or 16% of the gap (101% at worst), where guessing mid-gap is 24% off. Any that it didn't find in the gap (7) count as at its edge. That missed our pass mark, since it often mistook the change from one guest to another. As it's run here, 30 levels of 3d metals were 0.18 eV from measured ones on average, or 21% of their mean depth. Any that it didn't find in the gap (5) count as at its edge. The tests of the method as it's run here weren't blind: the calculation, and our rules for which values count, were refined after results on those cases had been seen, though nothing was fitted to them."}, "values": {"host_band_gap_eV": 5.3, "stable_charges": [1, 0, -1], "transition_levels": [{"charges": "+1/0", "above_valence_band_eV": 0.01, "below_conduction_band_eV": 5.29}, {"charges": "0/-1", "above_valence_band_eV": 4.12, "below_conduction_band_eV": 1.17}]}}, "DD-RSH-CAM": {"method": {"name": "DD-RSH-CAM supercell at one k-point, with the atoms relaxed from where r²SCAN left them after a search in PBEsol, and corrected for its size, with r²SCAN's changes of energy in a larger supercell of 280 atoms", "program": "Our DFT code, after the semilocal runs in VASP 6.6.1, with our own scripts for the search, the relaxations and the size correction", "known_error": "As it's run here, against 42 measured levels of 3d metals on a site (19 in Si or Ge), this method was 0.23 eV off on average, or 19% of the gap (89% at worst), where guessing mid-gap is 24% off. Any that it didn't find in the gap (7) count as at its edge. That missed our pass mark, since it often mistook the change from one guest to another. It gave no value for 3 more. As it's run here, 27 levels of 3d metals were 0.44 eV from measured ones on average, or 51% of their mean depth. We count that as a miss. Any that it didn't find in the gap (7) count as at its edge. It gave no value for 3 more, which may be the harder ones. The tests of the method as it's run here weren't blind: the calculation, and our rules for which values count, were refined after results on those cases had been seen, though nothing was fitted to them."}, "values": {"host_band_gap_eV": 5.56, "stable_charges": [1, 0, -1], "transition_levels": [{"charges": "+1/0", "above_valence_band_eV": 0.2, "below_conduction_band_eV": 5.35}, {"charges": "0/-1", "above_valence_band_eV": 4.27, "below_conduction_band_eV": 1.29}]}}}, "agreement": "The functionals r²SCAN, HSE06 and DD-RSH-CAM agree that this defect can turn positive (a donor level) or negative (an acceptor level), and that it is stable at a charge of +1, 0 and −1. A level counts here however deep it is, and needn't dope the crystal. Of the levels that can be compared, (+1/0) differs most: r²SCAN, HSE06 and DD-RSH-CAM put it 6%, 0% and 4% of the way up their gaps, and differ by 6% of the gap. These results aren't independent: the hybrids start from r²SCAN's structures and spins, or from each other's, and try no other charge, and r²SCAN takes HSE06's band edges.", "formation_energy_from_the_elements_in_mid_gap": {"about": "The guest comes from its element at 0 K, and any atom that it replaces returns to its own, so no compound limits their chemical potentials. The Fermi level is in the middle of HSE06's gap, and each method has its own lowest charge there. The elements have r²SCAN's structures and magnetic orders in each method, but for weak moments and moves worth under 0.05 eV, and any change that r²SCAN found in a larger supercell is added in each. Unless it's noted otherwise, the r²SCAN and rev-vdW-DF2 values are VASP's, shifted by our DFT code's difference from it on single points in r²SCAN. The HSE06 value comes from the same code and supercells as its levels, with no dispersion forces. The rev-vdW-DF2 value comes from single points in VASP on r²SCAN's structures and spins, at each charge within 0.5 eV of the lowest in r²SCAN. HSE06's and rev-vdW-DF2's formation energies haven't been checked against measurements. HSE06's value rests on elemental Ti, and a hybrid is poorly suited to a metal with partly filled d bands. The shift of VASP's values is 0.21 eV downwards.", "r²SCAN": {"program": "VASP, shifted towards our DFT code", "charge": 0, "energy_eV": 8.91}, "HSE06": {"program": "our DFT code", "charge": 0, "energy_eV": 8.87, "by_charge_with_fermi_level_at_valence_band_top_eV": {"+1": 8.86, "0": 8.87, "−1": 12.99}}, "rev-vdW-DF2": {"program": "VASP, shifted towards our DFT code", "charge": 0, "energy_eV": 8.97}, "agreement": {"on_the_sign": "they agree", "spread_eV": 0.1, "spread_as_percent_of_the_mean_size": 1}}, "explaining_quantities": {"about": "These are for the first supercell, and the charges that came out stable, except those whose energy is only an estimate. Each functional relaxes from the last one's structure, and stops once it's predicted to gain under 8 meV more (16 in r²SCAN, after its first step), so distances may be a few hundredths of an Å off its own minimum, or still the last one's. One k-point can split bonds that should be equal, by as much as 6% for a soft centre in a narrow gap, and so a splitting of that size doesn't show a real distortion. A guest's move off its site may be false too. Orbitals are Kohn–Sham ones at the supercell's one k-point, which misses the band edges, and count from that functional's own valence-band top with no correction for the cell's charge, so they aren't transition levels. The nearest atoms needn't all be bonded.", "host_band_edges_on_r²SCAN's_structure_with_the_mean_potentials_aligned": {"r²SCAN": {"valence_band_top_eV": 0.0, "conduction_band_bottom_eV": 4.33}, "HSE06": {"valence_band_top_eV": -0.6, "conduction_band_bottom_eV": 4.7}}, "host_static_permittivity_in_r²SCAN_principal_values": [5.8, 5.8, 5.8], "r²SCAN": {"moments_and_shares": "within VASP's atomic spheres", "nearest_atoms_of_the_replaced_atom_Å": {"C": [1.54, 1.54, 1.54, 1.54]}, "by_charge": {"+1": {"nearest_atoms_Å": {"C": [1.8, 1.8, 1.81, 2.04, 2.2, 2.2]}, "guest_off_its_site_Å": 0.47, "largest_move_of_a_host_atom_Å": 0.39, "the_cell's_moment_μB": 1, "moment_on_the_guest_μB": 0.3, "highest_filled_orbital": {"eV": -0.15, "percent_on_the_guest": 18}, "lowest_empty_orbital": {"eV": 0.32, "percent_on_the_guest": 34}}, "0": {"nearest_atoms_Å": {"C": [1.78, 1.78, 1.79, 2.06, 2.2, 2.2, 2.21]}, "guest_off_its_site_Å": 0.49, "largest_move_of_a_host_atom_Å": 0.34, "the_cell's_moment_μB": 0, "highest_filled_orbital": {"eV": 0.22, "percent_on_the_guest": 33}, "lowest_empty_orbital": {"eV": 3.96, "percent_on_the_guest": 81}}, "-1": {"no_atom_moved_in_this_functional": true, "nearest_atoms_Å": {"C": [1.83, 1.83, 1.86, 1.86]}, "guest_off_its_site_Å": 0.07, "largest_move_of_a_host_atom_Å": 0.33, "the_cell's_moment_μB": 1, "moment_on_the_guest_μB": 0.74, "highest_filled_orbital": {"eV": 3.79, "percent_on_the_guest": 84}, "lowest_empty_orbital": {"eV": 4.36, "percent_on_the_guest": 81}}}}, "HSE06": {"moments_and_shares": "Hirshfeld's and Voronoi's, in our DFT code", "nearest_atoms_of_the_replaced_atom_Å": {"C": [1.54, 1.54, 1.54, 1.54]}, "by_charge": {"+1": {"nearest_atoms_Å": {"C": [1.8, 1.8, 1.82, 2.04, 2.19, 2.19]}, "guest_off_its_site_Å": 0.47, "largest_move_of_a_host_atom_Å": 0.4, "the_cell's_moment_μB": 1, "moment_on_the_guest_μB": 0.26, "highest_filled_orbital": {"eV": -0.2, "percent_on_the_guest": 10}, "lowest_empty_orbital": {"eV": 1.06, "percent_on_the_guest": 22}}, "0": {"nearest_atoms_Å": {"C": [1.78, 1.78, 1.79, 2.07, 2.18, 2.18, 2.19]}, "guest_off_its_site_Å": 0.5, "largest_move_of_a_host_atom_Å": 0.34, "the_cell's_moment_μB": 0, "highest_filled_orbital": {"eV": 0.19, "percent_on_the_guest": 19}, "lowest_empty_orbital": {"eV": 5.18, "percent_on_the_guest": 53}}, "-1": {"nearest_atoms_Å": {"C": [1.82, 1.83, 1.85, 1.86]}, "guest_off_its_site_Å": 0.06, "largest_move_of_a_host_atom_Å": 0.32, "the_cell's_moment_μB": 1, "moment_on_the_guest_μB": 0.69, "highest_filled_orbital": {"eV": 3.49, "percent_on_the_guest": 65}, "lowest_empty_orbital": {"eV": 5.61, "percent_on_the_guest": 46}}}}, "DD-RSH-CAM": {"moments_and_shares": "Hirshfeld's and Voronoi's, in our DFT code", "nearest_atoms_of_the_replaced_atom_Å": {"C": [1.54, 1.54, 1.54, 1.54]}, "by_charge": {"+1": {"nearest_atoms_Å": {"C": [1.8, 1.8, 1.82, 2.04, 2.19, 2.2]}, "guest_off_its_site_Å": 0.47, "largest_move_of_a_host_atom_Å": 0.4, "the_cell's_moment_μB": 1, "moment_on_the_guest_μB": 0.25, "highest_filled_orbital": {"eV": -0.22, "percent_on_the_guest": 9}, "lowest_empty_orbital": {"eV": 1.49, "percent_on_the_guest": 21}}, "0": {"nearest_atoms_Å": {"C": [1.78, 1.78, 1.79, 2.07, 2.18, 2.18, 2.19]}, "guest_off_its_site_Å": 0.5, "largest_move_of_a_host_atom_Å": 0.33, "the_cell's_moment_μB": 0, "highest_filled_orbital": {"eV": 0.16, "percent_on_the_guest": 18}, "lowest_empty_orbital": {"eV": 5.65, "percent_on_the_guest": 46}}, "-1": {"nearest_atoms_Å": {"C": [1.82, 1.82, 1.85, 1.85]}, "guest_off_its_site_Å": 0.06, "largest_move_of_a_host_atom_Å": 0.32, "the_cell's_moment_μB": 1, "moment_on_the_guest_μB": 0.7, "highest_filled_orbital": {"eV": 3.27, "percent_on_the_guest": 65}, "lowest_empty_orbital": {"eV": 5.99, "percent_on_the_guest": 38}}}}}, "structure": {"host": {"relaxed_in": "r²SCAN", "relaxed_by": "our DFT code", "origin_choice": 2, "cell": {"a": 3.56}, "sites": [["C", "8a", 0.125, 0.125, 0.125]], "starting_structure": "a measured one from the Crystallography Open Database"}, "defect_in_r²SCAN": {"supercell_vectors_Å": [[7.119, -7.119, 0.0], [7.119, 0.0, 7.119], [0.0, -7.119, 7.119]], "the_16_nearest_atoms_from_the_guest_by_charge_Å": {"+1": [["C", -0.73, -0.87, -1.4], ["C", -0.73, 1.4, 0.86], ["C", 1.44, -0.78, 0.77], ["C", 1.24, 1.14, -1.14], ["C", -1.49, 0.28, 1.59], ["C", -1.49, -1.59, -0.28], ["C", 0.37, -1.57, 1.57], ["C", -2.35, -0.64, 0.64], ["C", -1.48, 2.07, -0.23], ["C", -1.48, 0.22, -2.07], ["C", -0.55, -0.64, 2.44], ["C", -0.55, -2.45, 0.64], ["C", 0.34, 2.07, 1.59], ["C", 0.34, -1.6, -2.08], ["C", 2.16, 0.22, 1.58], ["C", 2.16, -1.58, -0.23]], "0": [["C", -0.76, 0.76, 1.42], ["C", -0.76, -1.42, -0.77], ["C", 1.43, 0.76, -0.76], ["C", 1.2, -1.18, 1.18], ["C", -1.53, -0.33, -1.54], ["C", -1.53, 1.54, 0.33], ["C", 0.34, 1.54, -1.54], ["C", -2.39, 0.6, -0.6], ["C", -0.58, 2.4, -0.6], ["C", -0.58, 0.6, -2.4], ["C", -1.53, -2.12, 0.27], ["C", -1.53, -0.27, 2.12], ["C", 0.28, 1.54, 2.12], ["C", 0.28, -2.12, -1.54], ["C", 2.13, -0.26, -1.54], ["C", 2.13, 1.54, 0.27]], "-1": [["C", -1.01, 1.08, 1.07], ["C", -1.01, -1.08, -1.08], ["C", 1.14, -1.04, 1.03], ["C", 1.14, 1.04, -1.04], ["C", -1.75, 0.02, 1.81], ["C", -1.75, -0.02, -1.82], ["C", -1.75, 1.82, 0.02], ["C", -1.75, -1.82, -0.03], ["C", 0.09, -1.8, 1.79], ["C", 0.09, 1.8, -1.8], ["C", 0.06, 1.81, 1.8], ["C", 0.06, -1.81, -1.81], ["C", 1.89, -0.02, 1.8], ["C", 1.89, 0.02, -1.81], ["C", 1.89, -1.81, 0.01], ["C", 1.89, 1.81, -0.02]]}}}, "notes": {"on all the methods": ["Charges from +2 to −2 were calculated, in a supercell of 128 atoms whose images lie 10.1 Å apart. There, at one mean-value k-point, away from Γ, VASP relaxed 45 defect structures with PBEsol, and then, with r²SCAN, the best at each charge that the defect held. A relaxation stops, often at its first step in the second functional, once it is predicted to gain under 4 meV more in the first or 8 meV in the second (16 after its first step), and that gain is counted. One that runs out of steps may have up to 50 meV left. The size correction (after Kumagai and Oba) uses a static permittivity of 5.8. Of the structures in PBEsol, 20 began from random distortions, at charges of +1, 0 and −1. Where PBEsol left other forms near the best there, the lowest few were relaxed in r²SCAN too. Last, four in PBEsol began from the best structure of a nearby charge. That stage, with its finds carried to nearby charges, lowered the first supercell's own state by 0.16 eV at +2 and 0.14 eV at 0.", "Only the nearest neighbours are listed, so longer bonds may be left out.", "Every value leaves out spin–orbit coupling, which in r²SCAN hardly changes the host's gap.", "The host was relaxed with its symmetry kept. On a coarser k-mesh that both codes took, VASP's gap with the supercell's PAW files differs from our DFT code's in HSE06 by −0.018 eV (−0.3%), and in DD-RSH-CAM by −0.009 eV (−0.2%).", "DD-RSH-CAM's share of exact exchange comes from the electronic permittivity in r²SCAN, and wasn't made self-consistent. Fitted to the screening in the random-phase approximation on r²SCAN's bands, its inverse range is 1.68 Å⁻¹.", "The search can still miss a lower structure. In 91 settled defects of a random sample, twelve further random starting structures at each charge that they held lowered the least energy at some Fermi level by over 0.1 eV in 11, in r²SCAN's first supercell. The median of those falls was 0.4 eV (17% of the gap), and the largest 1.9 eV. Counting unstable charges too, 27 of 424 states fell by over 0.1 eV. This record's values include no such further random structures.", "At a charge of +2 and 0, the stage with random starts replaced the search's earlier state, for a gain of under 0.5 eV. That earlier state didn't go on to any larger supercell or hybrid, where it could be the lower. ", "To scale any error here, 0.1 eV is 1.9% of this crystal's gap in HSE06. The tests and other runs of ours that the methods' notes cite mostly used earlier builds of the programs."], "on r²SCAN": ["Aligned by the mean electrostatic potential, HSE06's valence-band top lies 0.60 eV below r²SCAN's, and its conduction-band bottom 0.38 eV above r²SCAN's, whose gap is 4.33 eV with the supercell's settings. Unless it is said below, a deep level stays put while those edges move, so its depth changes by that edge's shift.", "With r²SCAN, VASP also relaxed the states that are stable or nearly so in a larger supercell, of 280 atoms whose images lie 12.8 Å apart, and corrected them likewise. That changed their energies by +0.14 eV at +1, −0.11 eV at 0 and −0.41 eV at −1. The results include those changes, while the structures are the first cell's. Any other charge takes the change of the nearest one that was repeated. Counting from the valence-band top, the first cell alone gave (+1/0) at 0.56 eV; (0/−1) at 4.54 eV. A still larger cell might move (+1/0), (0/−1) and the formation energy by up to as much again, either way.", "At a charge of 0, it has 4 C at 1.78 to 2.06 Å, where C had 4 C at 1.54 Å, and lies 0.5 Å off the site. At a charge of −1, with one unpaired electron and 79% of the atoms' spin on one Ti, it has 4 C at 1.83 to 1.86 Å, where C had 4 C at 1.54 Å. At a charge of +1, with one unpaired electron and 34% of the atoms' spin on one Ti, it has 5 C at 1.80 to 2.20 Å, where C had 4 C at 1.54 Å, and lies 0.5 Å off the site.", "At a charge of −1 the defect can capture a hole from the valence-band top, which frees 4.24 eV. Its luminescence isn't settled, since its relaxation energy depends too much on the supercell. The atoms then move, by 3.3 amu^½ Å in mass-weighted distance. Any error in HSE06's gap passes into these energies.", "Where Ti has a partly filled d or f shell, its levels are less sure, since r²SCAN misplaces such a shell.", "With the Fermi level at the valence-band top, the formation energy is 12.02 eV at a charge of +2. By these runs that charge is never stable, and in a larger cell the defect may not keep it.", "The supercell's shape and volume were held, and the strain around this Ti reaches its images, so the formation energies may be too high or too low.", "The level (+1/0) lies inside r²SCAN's own valence band, and would leave the gap if it moved with that edge to HSE06's. HSE06 often makes so wide a gap too narrow, by a few tenths of an eV or, in the widest, by over 2 eV, so levels may lie further from one edge or both than is given, and one just inside the true gap may be missed. The edges' error also passes into the formation energies of charged states, and of those with a shallow or localised carrier.", "The chemical potentials rest on energies at 0 K in r²SCAN, by our DFT code, of the elements, the host and any competing phases, each relaxed within its symmetry and searched for lower magnetic states in small cells. Those phases were picked from lists of known and predicted crystals by earlier calculations and learned potentials' estimates, so one may have been missed. Unmeasured cells that seem to be only the host with a little of the guest weren't counted.", "Carbon's chemical potential is diamond's own, counted from graphite."], "on HSE06": ["Our DFT code then relaxed the perfect cell and five of the defect's structures in HSE06, on the same lattice. The perfect cell's atoms hardly moved. The valence-band top is the perfect cell's highest level, moved by HSE06's step from its k-point to the true top, and the gap of 5.3 eV is HSE06's by our DFT code.", "At each structure's end our DFT code searched for a lower electronic state, with the net spin free. The atoms were held in that search, so it can miss a state that is lower only once they have moved. For the states that count it found none more than 0.03 eV lower.", "With r²SCAN, VASP also relaxed the states that are stable or nearly so in a larger supercell, of 280 atoms whose images lie 12.8 Å apart, and corrected them likewise. That changed their energies by +0.14 eV at +1, −0.11 eV at 0 and −0.41 eV at −1. HSE06 wasn't run in that cell, and its energies at those charges are given the same changes. A still larger cell might move a level by up to as much again, either way. Any other charge takes the change of the nearest one that was repeated.", "As the Fermi level rises through the gap, the defect's charge goes from +1 to 0, then −1. (+1/0) lies 0.01 eV above the valence-band top and 5.29 eV below the conduction-band bottom. (0/−1) lies 4.12 eV above the valence-band top and 1.17 eV below the conduction-band bottom.", "Counting from the valence-band top, the study from r²SCAN's energies, in the same gap, has (+1/0) at 0.30 eV; (0/−1) at 4.24 eV.", "At a charge of 0, it has 4 C at 1.78 to 2.07 Å, where C had 4 C at 1.54 Å, and lies 0.5 Å off the site. At a charge of +1, with one unpaired electron and 56% of the atoms' spin on one Ti and two C, it has 6 C at 1.80 to 2.19 Å, where C had 4 C at 1.54 Å, and lies 0.5 Å off the site. At a charge of −1, with one unpaired electron and 69% of the atoms' spin on one Ti, it has 4 C at 1.82 to 1.86 Å, where C had 4 C at 1.54 Å.", "The defect's own relaxation in HSE06 gained 0.03 eV at +2, 0.01 eV at +1, 0.01 eV at 0, 0.01 eV at −1 and 0.01 eV at −2.", "At a charge of −1 the defect can capture a hole from the valence-band top, which frees 4.12 eV. Its luminescence isn't settled, since its relaxation energy depends too much on the supercell. The atoms then move, by 3.4 amu^½ Å in mass-weighted distance. Any error in HSE06's gap passes into these energies.", "Where Ti has a partly filled d or f shell, its levels are less sure, since its starting structures and spins come from semilocal functionals, and a hybrid too can misplace such a shell.", "The level (+1/0) lies so near the valence-band top that the charge +1 may not be stable. HSE06 often makes so wide a gap too narrow, by a few tenths of an eV or, in the widest, by over 2 eV, so levels may lie further from one edge or both than is given, and one just inside the true gap may be missed."], "on DD-RSH-CAM": ["Our DFT code then relaxed the perfect cell and five of the defect's structures in DD-RSH-CAM, on the same lattice. The perfect cell's atoms hardly moved. The valence-band top is the perfect cell's highest level, moved by DD-RSH-CAM's step from its k-point to the true top, and the gap of 5.6 eV is DD-RSH-CAM's by our DFT code. DD-RSH-CAM's share of exact exchange falls from 100% at short range to 17% at long range, which is the inverse of the crystal's electronic permittivity, and is half way between at 0.3 Å.", "At each structure's end our DFT code searched for a lower electronic state, with the net spin free. The atoms were held in that search, so it can miss a state that is lower only once they have moved. For the states that count it found none more than 0.03 eV lower.", "With r²SCAN, VASP also relaxed the states that are stable or nearly so in a larger supercell, of 280 atoms whose images lie 12.8 Å apart, and corrected them likewise. That changed their energies by +0.14 eV at +1, −0.11 eV at 0 and −0.41 eV at −1. DD-RSH-CAM wasn't run in that cell, and its energies at those charges are given the same changes. A still larger cell might move a level by up to as much again, either way. Any other charge takes the change of the nearest one that was repeated.", "As the Fermi level rises through the gap, the defect's charge goes from +1 to 0, then −1. (+1/0) lies 0.20 eV above the valence-band top and 5.35 eV below the conduction-band bottom. (0/−1) lies 4.27 eV above the valence-band top and 1.29 eV below the conduction-band bottom.", "Counting from the valence-band top, the study from r²SCAN's energies, in HSE06's gap of 5.3 eV, has (+1/0) at 0.30 eV; (0/−1) at 4.24 eV. That puts (+1/0) 5.00 eV and (0/−1) 1.05 eV below HSE06's conduction-band bottom.", "At a charge of 0, it has 4 C at 1.78 to 2.07 Å, where C had 4 C at 1.54 Å, and lies 0.5 Å off the site. At a charge of +1, with one unpaired electron and 57% of the atoms' spin on one Ti and two C, it has 6 C at 1.80 to 2.20 Å, where C had 4 C at 1.54 Å, and lies 0.5 Å off the site. At a charge of −1, with one unpaired electron and 70% of the atoms' spin on one Ti, it has 4 C at 1.82 to 1.85 Å, where C had 4 C at 1.54 Å.", "The defect's own relaxation in DD-RSH-CAM gained 0.03 eV at +2, 0.01 eV at +1, 0.01 eV at 0, 0.01 eV at −1 and 0.01 eV at −2.", "At a charge of −1 the defect can capture a hole from the valence-band top, which frees 4.27 eV. Its luminescence isn't settled, since its relaxation energy depends too much on the supercell. The atoms then move, by 3.4 amu^½ Å in mass-weighted distance. Any error in DD-RSH-CAM's gap passes into these energies.", "Where Ti has a partly filled d or f shell, its levels are less sure, since its starting structures and spins come from semilocal functionals, and a hybrid too can misplace such a shell."]}, "run_times": ["HSE06 single point, with a search for lower states, in our DFT code (128 atoms): 159 s on 8 vCPUs (AMD EPYC).", "HSE06 relaxation, with a search for lower states, in our DFT code, 7 runs (128 atoms): 114 to 910 s each on 8 vCPUs (AMD EPYC, Intel Xeon).", "HSE06 band edges of the host in our DFT code (2 atoms): 4 s on 16 vCPUs (AMD EPYC).", "DD-RSH-CAM single point, with a search for lower states, in our DFT code (128 atoms): 202 s on 8 vCPUs (AMD EPYC).", "DD-RSH-CAM relaxation, with a search for lower states, in our DFT code, 7 runs (128 atoms): 118 to 1,203 s each on 8 vCPUs (AMD EPYC, Intel Xeon).", "DD-RSH-CAM band edges of the host in our DFT code (2 atoms): 6 s on 16 vCPUs (AMD EPYC).", "HSE06 single point, with a search for lower states, in our DFT code (128 atoms): 10 s on one H200.", "DD-RSH-CAM single point, with a search for lower states, in our DFT code (128 atoms): 10 s on one H200.", "HSE06 single point of a reference in our DFT code, 2 runs (2 to 4 atoms): 16 to 27 s each on 8 vCPUs (AMD EPYC).", "r²SCAN single point, with a search for lower states, in our DFT code, 4 runs (128 atoms): 28 to 87 s each on 8 vCPUs (AMD EPYC).", "r²SCAN single point of a reference in our DFT code, 2 runs (2 to 4 atoms): 4 to 8 s each on 8 vCPUs (AMD EPYC).", "G₀W₀ of the host in our DFT code (2 atoms): 8 s on 16 vCPUs (AMD EPYC).", "G₀W₀ of a doped supercell in our DFT code (128 atoms): 39 s on 16 vCPUs (AMD EPYC)."]}